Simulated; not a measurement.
{"material": "amorphous SiO₂/largely crystalline HfO₂ with an oxide layer of 75% La and 25% Sn", "family": "dipole layers between amorphous silica and largely crystalline hafnia", "design": {"dopant": "Sn", "codopant": "La", "share": 75}, "added_cations_1e14_per_cm2": {"La": 5.44, "Sn": 1.81}, "method": "Learned potentials made this structure. NEP89 quenched the two films, and PET-MAD relaxed them, and then, with every mass set to 25 u, melted the middle of the stack at 5000 K, held it at 3200 K for 4.5 ps, cooled it to 1400 K in 9 ps and then to 100 K, and relaxed it. r²SCAN at 500 eV (PAW, Γ point, dipole correction) then relaxed it for up to 12 steps, towards 0.12 eV/Å. Atoms tagged 0 stayed where the potentials put them, and those tagged 2 moved as one body. The undoped stacks' and crystalline oxides' values were calculated beforehand in the DFT code, with the same PAW files. A threshold shift is the vacuum step of a blank, which is the same stack with a layer of HfO₂, less this stack's.", "check_against_measurements": "This method missed its check: for six elements, differences between mean shifts were 0.32 V off, where 0.25 was allowed and predicting no change gives 0.44. That supports a large change's direction, and not its size. The other quantities are unchecked. No measured shift was compared for Sn.", "limits": "There is no silicon channel, gate metal or fixed charge, and the layer was put at the interface by hand. The potentials have no explicit long-range electrostatics. PET-MAD's energies favour large dipoles more than r²SCAN's do, so it probably exaggerates differences between layers. The slab's free faces can set its gap. The melt's height is fixed by an assumed volume for each oxide, which the added thickness mostly repeats.", "note": "This is one small glass. Its step scatters from glass to glass by 0.6 to 1.2 V, depending on the layer, so only the mean of many is a prediction. A state's shares are as the DFT code divides it among the atoms, and another division would give other shares.", "zero_of_the_shifts": "The blank only adds HfO₂ to HfO₂, which should shift nothing, yet its vacuum step lies 0.26 ± 0.05 V from that of the stack with no layer, for an unknown cause. So the zero of these shifts is unsure by about that much, and those from the blank were mostly more negative than the measured ones.", "threshold_shift_of_all_cells_V": {"mean": -0.511, "standard_error": 0.065, "cells": 123, "mean_from_the_stack_with_no_layer": -0.237}, "r2SCAN": {"vacuum_step_hafnia_less_silica_eV": -0.857, "slab_gap_eV": 3.866, "highest_filled_state_shares": {"Si": 0.03, "O": 0.95, "Hf": 0.0, "La": 0.03, "Sn": 0.0}, "lowest_empty_state_shares": {"Si": 0.02, "O": 0.55, "Hf": 0.07, "La": 0.05, "Sn": 0.31}, "threshold_shift_V": -0.383, "largest_force_left_eV_per_angstrom": 0.096, "dopants": {"La": {"effective_coordination_number": 5.06, "oxygen_bond_angstrom": 2.391, "share_of_its_oxygens_on_Si": 0.57, "share_of_its_oxygens_on_Hf": 0.35}, "Sn": {"effective_coordination_number": 5.4, "oxygen_bond_angstrom": 2.065, "share_of_its_oxygens_on_Si": 0.33, "share_of_its_oxygens_on_Hf": 0.44}}, "Si_O_Si_bridges": 41, "oxygens_on_one_Si": 14, "O_O_bonds": 0}, "structure_from_the_learned_potentials": {"cell_angstrom": [10.5, 10.5, 30.0], "elements": "Si Si O O O O Si Si O Si Si Si O O Si O O O O O Si Si Si O Si Si O O Si Si O Si O O O O O Si Si O O O O O O O O O O O Si O Si O O O Si O O O Si O O O O O O O O Si Si O O O O O Hf Hf Hf O O O Hf O O O O O Hf O Hf O Hf O O O O Hf O O Hf O Hf Hf Hf O O Hf Hf O Hf O O O O O Hf O O O O O Hf Hf Hf O Hf O Hf O O O O O O Hf O O O O O Hf O Hf O O O O La O La O O La O La O La Sn O O La O Sn O", "tags": "111011101000100000101010100111110001000011100110010010100101111001100101112111111212122221212121122212221112112222121112212121122211112222221121111111111111111111111", "positions_angstrom": [[0.832, 9.958, 14.214], [8.284, 1.023, 9.498], [1.928, 5.762, 9.828], [2.651, 1.291, 7.452], [3.458, 7.749, 14.501], [0.08, 9.904, 12.745], [8.135, 6.76, 11.51], [8.625, 1.405, 6.342], [1.449, 6.662, 13.135], [2.862, 2.906, 7.382], [1.826, 6.92, 8.735], [10.411, 3.842, 6.292], [9.635, 7.131, 12.047], [6.499, 3.457, 7.616], [7.624, 4.631, 7.66], [4.256, 3.054, 6.461], [7.015, 5.874, 6.836], [8.949, 10.359, 5.92], [7.68, 7.807, 10.276], [7.37, 8.236, 5.794], [0.246, 0.467, 11.515], [3.783, 0.12, 7.489], [2.747, 4.417, 10.181], [3.461, 9.398, 6.458], [1.936, 7.203, 14.592], [7.291, 8.768, 9.0], [8.755, 1.414, 7.985], [5.096, 10.338, 15.144], [6.32, 9.59, 14.336], [7.629, 4.045, 10.585], [0.37, 1.892, 12.301], [4.83, 3.977, 12.163], [2.096, 7.242, 5.589], [6.136, 8.044, 8.11], [7.091, 1.838, 5.856], [0.107, 4.515, 12.743], [9.135, 4.276, 7.205], [0.604, 6.722, 6.076], [6.324, 7.329, 6.646], [3.176, 3.6, 8.841], [2.343, 10.478, 13.913], [0.906, 8.456, 14.945], [7.904, 2.448, 10.236], [7.843, 4.937, 9.223], [9.776, 2.42, 5.71], [1.944, 5.944, 15.637], [1.535, 8.379, 9.376], [1.421, 3.504, 6.875], [3.222, 7.095, 7.912], [8.489, 5.124, 11.419], [3.409, 7.758, 6.434], [8.639, 8.682, 8.041], [10.384, 6.096, 13.089], [4.869, 7.239, 5.925], [3.482, 8.793, 11.2], [10.0, 7.893, 5.811], [8.78, 8.806, 6.392], [1.687, 0.136, 10.709], [7.026, 10.352, 9.248], [6.29, 4.001, 11.472], [1.15, 3.305, 12.609], [9.632, 6.22, 14.499], [1.914, 3.48, 11.17], [5.224, 0.85, 7.265], [3.758, 9.966, 8.95], [7.722, 10.357, 14.376], [4.041, 4.921, 11.019], [0.204, 5.249, 5.456], [0.657, 6.54, 7.694], [2.596, 9.413, 10.02], [5.748, 2.313, 6.744], [9.504, 0.424, 10.436], [0.813, 4.48, 18.908], [3.723, 2.309, 20.025], [7.935, 2.557, 24.539], [6.428, 8.088, 15.024], [7.498, 6.058, 19.149], [4.737, 4.283, 20.398], [4.849, 7.809, 20.394], [4.53, 5.58, 16.363], [0.974, 2.619, 20.787], [2.685, 6.061, 24.533], [10.047, 7.823, 20.392], [10.376, 2.56, 24.482], [4.402, 2.46, 12.265], [7.937, 6.055, 24.534], [2.678, 9.56, 24.536], [10.33, 7.812, 22.525], [9.081, 7.808, 24.112], [3.461, 7.624, 18.793], [6.494, 9.556, 23.012], [8.954, 2.496, 20.674], [9.082, 0.806, 24.114], [0.953, 6.105, 20.912], [7.607, 4.303, 22.722], [7.326, 2.773, 17.037], [8.995, 9.602, 20.454], [3.828, 0.808, 24.112], [5.08, 0.807, 22.527], [7.61, 0.804, 22.726], [2.056, 2.851, 18.855], [5.081, 7.806, 22.525], [3.828, 7.809, 24.109], [3.831, 4.309, 24.113], [10.214, 0.849, 20.341], [6.226, 9.498, 20.877], [2.28, 2.981, 16.874], [1.245, 6.061, 23.006], [7.55, 9.552, 19.003], [6.181, 6.043, 20.775], [6.495, 6.055, 23.011], [7.608, 7.808, 22.724], [5.08, 4.307, 22.529], [10.332, 0.808, 22.526], [0.98, 9.56, 20.833], [10.377, 6.06, 24.479], [2.194, 6.086, 19.338], [3.345, 4.479, 18.907], [8.553, 4.309, 18.99], [2.358, 7.812, 22.718], [2.36, 0.811, 22.72], [3.728, 9.68, 20.292], [6.494, 2.554, 23.012], [7.525, 2.526, 19.157], [1.242, 9.561, 23.006], [7.846, 9.548, 17.05], [4.993, 0.78, 20.46], [10.372, 9.561, 24.481], [1.245, 2.56, 23.008], [2.683, 2.56, 24.538], [3.668, 6.077, 20.778], [8.849, 0.962, 18.689], [8.696, 7.678, 18.745], [6.188, 2.591, 20.856], [5.119, 9.556, 24.479], [9.082, 4.305, 24.109], [5.125, 2.556, 24.486], [5.127, 6.06, 24.485], [7.93, 9.557, 24.544], [2.359, 4.31, 22.722], [6.008, 4.255, 18.832], [9.992, 4.306, 20.456], [10.331, 4.306, 22.523], [2.181, 9.431, 19.016], [6.242, 0.758, 18.915], [6.128, 7.892, 18.816], [1.25, 0.836, 18.861], [2.118, 3.219, 13.931], [4.024, 0.32, 12.402], [5.73, 9.396, 12.824], [8.55, 7.5, 15.936], [7.238, 5.872, 17.034], [8.935, 6.101, 20.69], [4.667, 8.018, 16.601], [3.127, 9.821, 17.314], [8.621, 0.968, 16.099], [4.72, 3.026, 15.718], [4.75, 7.183, 12.55], [3.213, 4.379, 15.281], [0.934, 7.787, 18.866], [6.905, 6.817, 12.515], [3.185, 1.067, 15.848], [4.534, 4.852, 13.52], [5.996, 4.253, 16.751], [0.22, 0.42, 15.339]]}, "structure_after_r2SCAN": {"cell_angstrom": [10.5, 10.5, 30.0], "elements": "Si Si O O O O Si Si O Si Si Si O O Si O O O O O Si Si Si O Si Si O O Si Si O Si O O O O O Si Si O O O O O O O O O O O Si O Si O O O Si O O O Si O O O O O O O O Si Si O O O O O Hf Hf Hf O O O Hf O O O O O Hf O Hf O Hf O O O O Hf O O Hf O Hf Hf Hf O O Hf Hf O Hf O O O O O Hf O O O O O Hf Hf Hf O Hf O Hf O O O O O O Hf O O O O O Hf O Hf O O O O La O La O O La O La O La Sn O O La O Sn O", "tags": "111011101000100000101010100111110001000011100110010010100101111001100101112111111212122221212121122212221112112222121112212121122211112222221121111111111111111111111", "positions_angstrom": [[1.035, 10.241, 14.054], [8.276, 1.043, 9.498], [1.928, 5.764, 9.825], [2.651, 1.291, 7.452], [3.673, 8.099, 14.227], [0.176, 10.035, 12.66], [8.331, 6.763, 11.442], [8.625, 1.405, 6.342], [1.679, 6.892, 12.947], [2.862, 2.906, 7.382], [1.826, 6.92, 8.735], [10.411, 3.842, 6.292], [9.879, 7.172, 11.737], [6.499, 3.457, 7.616], [7.624, 4.631, 7.66], [4.256, 3.054, 6.461], [7.015, 5.874, 6.836], [8.949, 10.359, 5.92], [7.659, 7.766, 10.25], [7.37, 8.236, 5.794], [0.302, 0.602, 11.444], [3.783, 0.12, 7.489], [2.83, 4.472, 10.152], [3.461, 9.398, 6.458], [2.168, 7.525, 14.366], [7.291, 8.768, 9.0], [8.755, 1.414, 7.985], [5.3, 10.84, 14.46], [6.574, 10.038, 13.805], [7.682, 4.069, 10.594], [0.421, 2.045, 12.221], [4.889, 4.165, 12.137], [2.096, 7.242, 5.589], [6.136, 8.044, 8.11], [7.091, 1.838, 5.856], [0.306, 4.694, 12.633], [9.135, 4.276, 7.205], [0.604, 6.722, 6.076], [6.324, 7.329, 6.646], [3.176, 3.6, 8.841], [2.49, 10.802, 13.615], [1.135, 8.746, 14.765], [7.849, 2.458, 10.229], [7.843, 4.937, 9.223], [9.776, 2.42, 5.71], [2.155, 6.333, 15.476], [1.524, 8.387, 9.355], [1.421, 3.504, 6.875], [3.222, 7.095, 7.912], [8.631, 5.114, 11.372], [3.409, 7.758, 6.434], [8.639, 8.682, 8.041], [10.642, 6.291, 12.904], [4.869, 7.239, 5.925], [3.471, 8.829, 11.182], [10.0, 7.893, 5.811], [8.78, 8.806, 6.392], [1.702, 0.226, 10.591], [7.026, 10.352, 9.248], [6.383, 4.124, 11.531], [1.28, 3.424, 12.568], [9.875, 6.536, 14.283], [2.096, 3.489, 11.16], [5.224, 0.85, 7.265], [3.758, 9.966, 8.95], [7.988, 10.766, 13.903], [4.179, 4.992, 10.868], [0.204, 5.249, 5.456], [0.657, 6.54, 7.694], [2.571, 9.423, 10.009], [5.748, 2.313, 6.744], [9.533, 0.509, 10.403], [1.066, 5.073, 18.51], [3.976, 2.932, 19.669], [8.165, 3.184, 24.122], [6.606, 8.582, 14.574], [7.753, 6.698, 18.754], [4.996, 4.906, 19.985], [5.071, 8.429, 19.987], [4.795, 6.128, 16.037], [1.218, 3.238, 20.399], [2.915, 6.689, 24.116], [10.298, 8.456, 19.969], [10.606, 3.187, 24.065], [4.472, 2.673, 12.434], [8.167, 6.683, 24.118], [2.908, 10.188, 24.12], [10.56, 8.44, 22.109], [9.311, 8.436, 23.695], [3.699, 8.234, 18.389], [6.724, 10.184, 22.595], [9.216, 3.097, 20.236], [9.312, 1.433, 23.697], [1.189, 6.726, 20.495], [7.838, 4.931, 22.306], [7.658, 3.397, 16.641], [9.234, 10.223, 20.062], [4.058, 1.435, 23.695], [5.31, 1.434, 22.111], [7.84, 1.432, 22.309], [2.312, 3.437, 18.53], [5.311, 8.433, 22.108], [4.059, 8.437, 23.692], [4.061, 4.936, 23.697], [10.453, 1.439, 19.918], [6.467, 10.13, 20.458], [2.577, 3.484, 16.562], [1.475, 6.689, 22.589], [7.779, 10.176, 18.595], [6.418, 6.657, 20.366], [6.725, 6.683, 22.594], [7.839, 8.435, 22.307], [5.31, 4.934, 22.112], [10.562, 1.435, 22.11], [1.229, 10.165, 20.419], [10.607, 6.688, 24.062], [2.434, 6.692, 18.926], [3.589, 5.08, 18.523], [8.797, 4.941, 18.604], [2.588, 8.439, 22.301], [2.59, 1.438, 22.304], [3.975, 10.315, 19.84], [6.724, 3.181, 22.595], [7.789, 3.135, 18.743], [1.472, 10.189, 22.59], [7.895, 10.128, 16.624], [5.243, 1.404, 20.05], [10.603, 10.189, 24.065], [1.475, 3.187, 22.592], [2.913, 3.188, 24.121], [3.902, 6.702, 20.369], [9.074, 1.521, 18.262], [8.937, 8.33, 18.335], [6.449, 3.212, 20.447], [5.349, 10.184, 24.063], [9.312, 4.932, 23.693], [5.355, 3.184, 24.069], [5.357, 6.688, 24.068], [8.16, 10.184, 24.128], [2.589, 4.937, 22.306], [6.269, 4.854, 18.425], [10.237, 4.934, 20.038], [10.561, 4.933, 22.107], [2.429, 10.044, 18.564], [6.476, 1.396, 18.498], [6.36, 8.491, 18.432], [1.499, 1.441, 18.48], [2.229, 3.44, 13.889], [4.186, 0.52, 12.033], [6.045, 9.713, 12.287], [8.801, 8.072, 15.472], [7.496, 6.509, 16.645], [9.177, 6.74, 20.282], [4.964, 8.576, 16.261], [3.406, 10.413, 16.878], [8.781, 1.511, 15.646], [5.028, 3.537, 15.502], [5.107, 7.44, 12.425], [3.422, 4.806, 15.151], [1.179, 8.403, 18.445], [7.261, 6.899, 12.606], [3.492, 1.621, 15.344], [4.558, 5.198, 13.359], [6.308, 4.856, 16.364], [0.379, 0.687, 15.161]]}, "run_times": ["melt and quench of 2 cells with the learned potential PET-MAD, 64 runs (165 atoms): 2,073 to 5,273 s each on 4 vCPUs (AMD EPYC, Intel Xeon).", "r²SCAN relaxation, 128 runs (165 atoms): 131 to 2,076 s each on 16 vCPUs (AMD EPYC, Intel Xeon).", "HSE06 single point, 4 runs (165 atoms): 405 to 463 s each on 16 vCPUs (AMD EPYC)."]}